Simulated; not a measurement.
{"formula": "Ca2(CN2)I2", "space_group": "C2/m", "property": "Bader charges", "method": {"name": "r²SCAN+rVV10, with Bader's analysis of the density", "program": "our DFT code", "known_error": "In our tests on over 100 crystals, our DFT code's and VASP's mean charges of an element differed by 0.01 e in the median, and by about 0.3 e at most, in perchlorates, where our DFT code's match a calculation with all the electrons."}, "notes": ["A Bader charge is not an oxidation state: in a salt it's usually smaller, and in an alloy it also counts how the atoms share the space.", "Our own script averages the atoms' charges, and gives any maximum of the density on a bond between two like atoms of a non-metal or metalloid to those atoms.", "The values leave out spin–orbit coupling.", "The remaining notes are on the crystal's structure and ground state.", "The gap in r²SCAN+rVV10 is typically 20 to 30% too narrow, by our tests.", "With spin–orbit coupling a gap in r²SCAN+rVV10 is usually too narrow, so it needn't be nearer the real one than the gap without."], "structure": {"cell": {"a": 9.264, "b": 4.097, "c": 9.392, "beta": 95.88}, "sites": [["Ca", "4i", 0.3102, 0, 0.1622], ["C", "2a", 0, 0, 0], ["N", "4i", 0.1226, 0, 0.9613], ["I", "4i", 0.373, 0, 0.675]], "relaxed_in": "r²SCAN+rVV10", "starting_structure": "a calculated one, made by putting other elements into a structure from the Materials Project or the Crystallography Open Database and relaxing it with the learned potential PET-OMat"}, "values": {"mean_charges_e": {"Ca": 1.57, "C": 1.73, "N": -1.68, "I": -0.76}, "mean_basin_volumes_Å3": {"Ca": 13.9, "C": 6.6, "N": 18.0, "I": 52.9}}, "ground_state": {"method": "r²SCAN+rVV10", "program": "our DFT code", "energy_above_hull_meV_per_atom": 12, "magnetic_order": "none"}, "run_times": {"this_property": ["Our DFT code, r²SCAN+rVV10 single point with Bader charges (7 atoms, 243 k-points): 35 s on 4 vCPUs (Intel Xeon)."]}}